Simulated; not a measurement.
{"formula": "TiRh", "space_group": "P4/mmm", "property": "sound speeds, the Debye temperature, and rough estimates of the thermal conductivity", "method": {"name": "Christoffel's equation for sound, starting from the crystal as relaxed in OFR2", "program": "VASP 6.6.1", "run_in": "OFR2", "by_quantity": ["Debye temperature, longitudinal speed of sound, transverse speed of sound: OFR2, from the elastic constants"], "in_general": "The elastic constants, from strained cells in the ground state's own method, give the speeds and the Debye temperature. Cahill's model gives the conductivity of a glass, and Slack's formula a rough one for the crystal, with no scattering calculated and the anharmonicity guessed from Poisson's ratio. In our test on 51 measured crystals, with r²SCAN's elastic constants, Slack's was typically off by a factor of 2.6, either way. The ground state's own program gives the stresses. Our own scripts fit the elastic constants to them, and apply the published formulas."}, "structure": {"cell": {"a": 2.929, "c": 3.388}, "sites": [["Ti", "1a", 0, 0, 0], ["Rh", "1d", 0.5, 0.5, 0.5]], "relaxed_in": "OFR2", "starting_structure": "a calculated one from the Materials Project"}, "values": {"longitudinal_sound_speed_of_a_polycrystal_in_km/s": 5.74, "shear_sound_speed_of_a_polycrystal_in_km/s": 2.52, "Debye_mean_of_the_sound_speeds_in_km/s": 2.84, "highest_sound_speed_in_any_direction_in_km/s": 5.9, "lowest_sound_speed_in_any_direction_in_km/s": 2.37, "acoustic_impedance_of_a_polycrystal_in_MRayl": 49.4, "Debye_temperature_from_the_elastic_constants_in_K": 347, "least_lattice_thermal_conductivity_at_300_K_by_Cahill's_model_in_W/(m_K)": 0.89, "lattice_thermal_conductivity_at_300_K_by_Slack's_formula_in_W/(m_K)": null}, "notes_on_the_results": {"notes": ["Sound, from the elastic constants by VASP's OFR2: in a polycrystal 5.74 km/s lengthwise and 2.52 in shear, from a bulk modulus of 210 GPa, a shear modulus of 54.9 GPa and a density of 8.61 g/cm³. Its acoustic impedance is 49.4 MRayl.", "The three waves' speeds in km/s are 5.90, 2.45 and 2.37 along a; 5.73, 2.45 and 2.45 along c. Over all directions they range from 2.37 to 5.90.", "Debye temperature: 347 K, from a mean speed of 2.84 km/s, which is over the single crystal's directions and weights the slowest waves most.", "Cahill's model gives 0.89 W/(m K) at 300 K for the conductivity that its lattice would have as a glass, which is roughly the least that it could have.", "In OFR2 it is a metal, whose electrons carry and scatter heat, so Slack's estimate is left out."]}, "run_times": {"this_calculation": ["The learned potential PET-OMat, finite-difference Hessian to precondition DFT's relaxation, 4 runs (2 atoms): 1 s each on 4 vCPUs (AMD EPYC), summing to 4 s.", "VASP, OFR2 relaxation in a fixed cell for the elastic constants, 4 runs (2 atoms, 18,816 k-points, 1 step): 2.7 to 24 min each on 32 vCPUs, summing to 49 min.", "Together these used 26 vCPU-hours."]}}